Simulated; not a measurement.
{"formula": "AgSbSe2", "space_group": "I4_1/amd", "property": "optical response and colour of a metal", "method": {"name": "r²SCAN", "program": "dft", "known_error": "In our tests on 21 metals, its reflectance near 633 nm missed the measured one by 4 percentage points in the median, but by 19 to 28 in copper, TiN and AuAl₂, and in an earlier test by 38 in VN."}, "notes": ["The spectrum is that of independent particles, without local fields or spin–orbit coupling. The free electrons' damping isn't calculated, but taken as 0.1 eV. The transitions between bands are smeared by 0.1 eV, and their lifetimes, which would smooth peaks and dips, are left out.", "A reflectance is a flat surface's at normal incidence, and the colour is that of its mirror reflection in daylight. They and ε are means over polarisations. The film is free-standing and has that mean ε, and the sunlight is AM1.5G. The sphere is far smaller than the wavelength, and a value for a range is a mean over photon energy.", "r²SCAN puts the filled d bands of Ag too high, so any transitions from them begin too low, in a true metal by some tenths of an eV.", "The lowest plasmon is taken as the first energy at which ε₁ rises through zero with an ε₂ under 2, or under 5 if that zero is sharp. The strongest peak of energy loss can lie far higher. Over 8 eV ε₁ often grazes zero, so the plasmon can be many eV wide, and another zero could have counted. Its energy hasn't been tested against measurement.", "The remaining notes are on the crystal's structure and ground state.", "r²SCAN puts Cu's and Ag's filled d levels too high, so such a compound's gap is typically 0.6 to 1.1 eV too narrow, and can close."], "caution": "The crystal's structure or ground state is in some doubt; see the notes after the results.", "structure": {"origin_choice": 2, "cell": {"a": 5.702, "c": 11.688}, "sites": [["Ag", "4a", 0, 0.75, 0.125], ["Sb", "4b", 0, 0.25, 0.375], ["Se", "8e", 0, 0.25, 0.1291]], "relaxed_in": "r²SCAN", "starting_structure": "a calculated one from the Materials Project"}, "values": {"unscreened_plasma_energy_of_free_electrons_eV": 2.02, "least_unscreened_plasma_energy_over_polarisations_eV": 0.7, "polarisation_of_plasmon_and_onset": "across c", "lowest_plasmon_eV": 16.38, "interband_onset_eV": null, "reflectance_percent": {"450 nm": 61, "550 nm": 58, "633 nm": 60, "650 nm": 60}, "permittivity_at_633_nm": {"ε1": 6.7, "ε2": 21}, "interband_ε2": {"0.5 eV": 65, "0.75 eV": 56, "1 eV": 46, "1.25 eV": 29, "1.5 eV": 17, "2 eV": 21, "3 eV": 17, "5 eV": 5.7}, "colour_CIELAB": {"L*": 81, "a*": 2, "b*": -2, "C*": 2}, "sunlight_absorbed_by_an_opaque_piece_percent": 39, "daylight_through_a_10_nm_film_percent": 20, "width_of_hyperbolic_range_eV": 0.0, "absorption_of_a_small_sphere_in_water_um2_per_um3": {"400 to 700 nm": 14, "700 to 1350 nm": 3.4}, "mean_interband_ε2_from_800_to_2500_nm": 41}, "ground_state": {"method": "r²SCAN", "program": "dft", "energy_above_hull_meV_per_atom": 47, "magnetic_order": "none"}, "notes_on_the_results": {"notes": ["The free electrons' plasma energy is 2.02 eV (2.4 across c and 0.7 along c). The plasmon is given for light polarised across c, where the crystal conducts best. That polarisation's ε₁ first rises through zero at 0.14 eV, but with an ε₂ of 298 that is too damped to count as a plasmon. The lowest zero that is sharp, or has little loss, is the plasmon at 16.38 eV.", "Up to 8 eV, the mean ε₂ of the transitions between bands has a local peak of 23 at 2.4 eV. For light polarised across c, the ε₂ of the transitions between bands is already over 1 at 0.3 eV, the lowest energy that is looked at, so no onset is given. A clear window, in which it stays under 1 just above the plasmon, is looked for only where the plasmon lies under 5 eV.", "At 633 nm, by axis, ε is −7.7 + 19i across c and 36 + 25i along c. Depending on the polarisation, it reflects 62% across c and 56% along c, a contrast of 6 points.", "The absorption of a small sphere of it in water has no strong, clear peak between 0.5 and 5 eV, but rises to 94 μm² per μm³ by 5 eV. The sphere's plasmon needs ε₁ near −3.5 and a small ε₂.", "From 0.80 eV to 2.70 eV, ε₁ is negative for one polarisation and positive for another, and that is the widest of several such stretches. But to count as hyperbolic it has to be larger in size than ε₂ in both, and no such range is 0.05 eV wide. Within that stretch it comes nearest at 1.36 eV, where ε is −20 + 29i across c and 22 + 7.2i along c.", "The remaining notes are on the crystal's structure and ground state.", "The crystal lies 47 meV per atom above another structure of this formula, one built by analogy in space group C2/c."]}, "run_times": {"this_property": ["r²SCAN single point with independent-particle optics (8 atoms, 200 k-points, 100-point k-mesh for the optics, 120 bands, k·p interpolation between the k-points): 52 s on 4 vCPUs (AMD EPYC)."]}}